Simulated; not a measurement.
{"formula": "Al4(P2S6)3", "space_group": "C2", "property": "Seebeck coefficient against doping and temperature", "of": {"carriers": "holes"}, "method": {"name": "Boltzmann equation at a constant relaxation time, on HSE06's bands with spin–orbit coupling, as our own script fitted them to its levels and r²SCAN's", "program": "The DFT code and BoltzTraP2 26.3.1", "known_error": "In our only tests with gaps over 1 eV in r²SCAN, on three oxides and TiCoSb, whose gaps reach 2.2 eV, it fell short of all 14 measured coefficients, typically by a third. Our checks add no k-points between the lines that a note describes, so a value can occasionally be off by several times what they show, above all where many bands cross near an edge, as in a supercell."}, "notes": ["Each mass is that of one parabolic band with as many holes and the same conductivity or Seebeck coefficient.", "The values without an axis are for grains of all orientations side by side. In so low a symmetry the axes are the conductivity's principal ones, which are found anew at each doping and temperature.", "While one sign of carrier conducts, the coefficient depends on how the relaxation time changes with energy, and not on its length. The second set of values has scattering in proportion to the density of states, which in doped crystals missed measurements by more, nearly always falling short, and sometimes had the wrong sign.", "The highest power factor is sought among the dopings of 10¹⁷ to 10²¹ per cm³ that give the coefficient the carriers' own sign, and leave the Fermi level within 0.5 eV of the gap.", "Doping only moves the Fermi level in the static crystal's bands, which is crude at 10²¹ per cm³. Phonon drag and polarons are left out, and whether the crystal can be so doped or so heated isn't calculated.", "The remaining notes are on the crystal's structure and ground state.", "The gap in r²SCAN+rVV10 is typically 20 to 30% too narrow, by our tests."], "values": {"net_doping_per_cm3": [1e+18, 1e+19, 1e+20, 1e+21], "seebeck_coefficient_microvolt_per_K": {"300 K": [627, 429, 240, 97], "600 K": [732, 534, 338, 156], "900 K": [777, 579, 381, 187]}, "seebeck_coefficient_with_scattering_by_density_of_states_microvolt_per_K": {"300 K": [549, 352, 164, 21], "600 K": [655, 457, 261, 87], "900 K": [718, 520, 323, 139]}, "seebeck_coefficient_by_axis_microvolt_per_K": {"best conducting": {"300 K": [629, 432, 241, 92], "600 K": [727, 529, 332, 148], "900 K": [770, 572, 374, 180]}, "second": {"300 K": [624, 426, 238, 102], "600 K": [736, 538, 342, 162], "900 K": [782, 584, 386, 193]}, "third": {"300 K": [635, 438, 250, 108], "600 K": [754, 556, 360, 180], "900 K": [800, 602, 404, 211]}}, "conductivity_over_relaxation_time_1e18_per_ohm_m_s": {"300 K": [0.021, 0.21, 2.0, 14], "600 K": [0.014, 0.14, 1.3, 11], "900 K": [0.0098, 0.098, 0.96, 8.5]}, "conductivity_over_relaxation_time_by_axis_1e18_per_ohm_m_s": {"best conducting": {"300 K": [0.032, 0.32, 3.1, 22], "600 K": [0.021, 0.21, 2.0, 16], "900 K": [0.014, 0.14, 1.4, 12]}, "second": {"300 K": [0.029, 0.29, 2.7, 19], "600 K": [0.019, 0.19, 1.8, 15], "900 K": [0.014, 0.14, 1.4, 12]}, "third": {"300 K": [0.0018, 0.018, 0.17, 1.4], "600 K": [0.0013, 0.013, 0.13, 1.2], "900 K": [0.0011, 0.011, 0.11, 0.98]}}, "fermi_level_below_the_valence_band_top_eV": {"300 K": [-0.12, -0.06, 0.0, 0.1], "600 K": [-0.32, -0.2, -0.08, 0.06], "900 K": [-0.54, -0.36, -0.18, 0.01]}, "conductivity_mass_in_electron_masses": {"300 K": [1.3, 1.3, 1.4, 2.0], "600 K": [2.1, 2.1, 2.1, 2.6], "900 K": [2.9, 2.9, 2.9, 3.3]}, "seebeck_mass_in_electron_masses": {"300 K": [2.8, 2.8, 2.9, 3.5], "600 K": [3.2, 3.2, 3.2, 3.2], "900 K": [3.0, 3.0, 3.0, 2.9]}, "highest_power_factor_over_relaxation_time_1e10_W_per_m_K2_s": {"300 K": 14, "600 K": 27, "900 K": 30}, "doping_at_that_power_factor_per_cm3": {"300 K": 4e+20, "600 K": 8e+20, "900 K": 1e+21}, "seebeck_coefficient_at_that_power_factor_microvolt_per_K": {"300 K": 140, "600 K": 175, "900 K": 190}, "gap_of_these_bands_eV": 3.2}, "structure": {"cell": {"a": 17.579, "b": 10.152, "c": 6.72, "beta": 106.93}, "sites": [["Al", "2a", 0, 0, 0], ["Al", "2a", 0, 0.3489, 0], ["Al", "4c", 0.1741, 0.5222, 0.0011], ["P", "4c", 0.015, 0.6827, 0.1686], ["P", "4c", 0.1462, 0.1757, 0.8327], ["P", "4c", 0.1881, 0.1874, 0.1693], ["S", "4c", 0.08, 0.8466, 0.2535], ["S", "4c", 0.0773, 0.0158, 0.7556], ["S", "4c", 0.0784, 0.1773, 0.2327], ["S", "4c", 0.0853, 0.5127, 0.2326], ["S", "4c", 0.087, 0.6712, 0.7557], ["S", "4c", 0.0859, 0.3555, 0.7675], ["S", "4c", 0.246, 0.3584, 0.2469], ["S", "4c", 0.2467, 0.1782, 0.7478], ["S", "4c", 0.2485, 0.5214, 0.7483]], "relaxed_in": "r²SCAN+rVV10", "starting_structure": "a calculated one from the Materials Project"}, "ground_state": {"method": "r²SCAN+rVV10", "program": "dft", "energy_above_hull_meV_per_atom": 0, "magnetic_order": "none"}, "notes_on_the_results": {"notes": ["The bands are r²SCAN's, corrected by a fit to HSE06's own levels at 34 k-points. Near the edges the fit misses a point that is left out of it by about 2 meV, on average.", "The bands have a gap of 3.20 eV, against a gap of 2.56 eV in r²SCAN with spin–orbit coupling.", "Within 0.3 eV of their top, the valence bands have maxima at the zone-boundary point k = (0, 0, 0.5) (one valley), at the zone-boundary point k = (0, 0, 0.5) (one valley, 0.03 eV lower), at Γ (one valley, 0.06 eV lower), at the zone-boundary point k = (0, 0, 0.5) (one valley, 0.10 eV lower) and further off at other points. Here k is in the reciprocal axes of the conventional cell. Valleys with a barrier of under 15 meV between them count as one. Where two bands cross, the interpolation can make the crossing look like a valley.", "The sums count the calculated bands' states within 1.2 eV of the band edges, with BoltzTraP2's limit on the Fermi function's argument (fd._FD_XMAX) set to 60. For the second set, our script finds the mean squared velocity at each energy in bins of 0.005 meV, on up to eight randomly shifted k-meshes.", "BoltzTraP2 interpolated the bands from 3,244 k-points that symmetry leaves distinct, and misses further points near the edges by about 1 meV. The crystal's lattice planes lie up to 8.7 Å apart, so each k-point near a band edge was put on a line of 16 across the zone, at right angles to those planes. As a check, the sums were repeated with lines of half as many, with other random shifts. That changes the given tables of Seebeck coefficients and conductivities by 2% or less, with a coefficient's size taken as at least 86 μV/K and at most 500."]}, "run_times": {"this_property": ["r²SCAN single point (28 atoms, 24 k-points): 21 s on 4 vCPUs (AMD EPYC).", "r²SCAN single point (28 atoms, 60 k-points): 12 s on 16 vCPUs (AMD EPYC).", "r²SCAN single point with band energies, 2 runs (28 atoms, 24 k-points): 12 s (bands at 17 k-points) and 31 s (bands at 67 k-points) on 16 vCPUs (AMD EPYC).", "r²SCAN+SOC single point with band energies, 7 runs (28 atoms, 24 k-points): from 21 s (bands at 4 k-points) to 1.9 min (bands at 66 k-points) on 16 vCPUs (AMD EPYC), summing to 7.7 min.", "Gaussian-process model of a hybrid's correction to the bands, 3 runs: 2 to 3 s each on 4 vCPUs, summing to 7 s.", "HSE06+SOC single point with band energies, 3 runs (28 atoms, 9 k-points, light settings): from 2.6 min to 3.0 min (both of those: bands at 9 k-points) on 32 vCPUs (AMD EPYC), summing to 8.5 min.", "r²SCAN+SOC single point with band energies, 33 runs (28 atoms, 24 k-points): from 1.9 min (bands at 92 k-points) to 17 min (bands at 91 k-points) on 16 vCPUs (Intel Xeon), summing to 2.5 h.", "BoltzTraP2, band interpolation and Boltzmann transport, 2 runs (28 atoms, 40 bands): 41 s (1,540 irreducible k-points) and 87 s (3,244 irreducible k-points) on 4 vCPUs (AMD EPYC).", "BoltzTraP2, band interpolation and search for valleys (28 atoms, 40 bands, 241 irreducible k-points): 4 s on 4 vCPUs (AMD EPYC).", "Together these used 47 vCPU-hours."]}}